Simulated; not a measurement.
{"formula": "Sr2BiGaSe5", "space_group": "Cmc2_1", "property": "spin–orbit splittings at the band edges", "method": {"name": "r²SCAN with spin–orbit coupling", "program": "dft", "known_error": "In our tests on 11 semiconductors with no atom heavier than tellurium, r²SCAN's split-off energies were typically 5% under the measured ones (in Carrier and Wei, arXiv:cond-mat/0403409), while its gaps are usually too narrow, and its spin splittings have had only one test against measurement (Sakano et al., arXiv:1205.3005)."}, "notes": ["The bands, and so the gap, were made self-consistent with spin–orbit coupling, with no atom moved.", "Coordinates of k are in the reciprocal axes of the conventional cell."], "caution": "The crystal's structure or ground state is in some doubt; see the notes after the results.", "structure": {"cell": {"a": 4.112, "b": 18.497, "c": 12.893}, "sites": [["Sr", "4a", 0, 0.1138, 0], ["Sr", "4a", 0, 0.1237, 0.3557], ["Bi", "4a", 0, 0.2059, 0.6526], ["Ga", "4a", 0, 0.4455, 0.2597], ["Se", "4a", 0, 0.0331, 0.6555], ["Se", "4a", 0, 0.2874, 0.9982], ["Se", "4a", 0, 0.3199, 0.319], ["Se", "4a", 0, 0.3537, 0.6763], ["Se", "4a", 0, 0.4941, 0.9209]], "relaxed_in": "r²SCAN+rVV10", "starting_structure": "a calculated one from the Alexandria database"}, "values": {"r²SCAN_gap_without_the_coupling_eV": 1.32, "r²SCAN_gap_with_the_coupling_eV": 1.23, "valence_top_at": "near k = (0.22, 0.99, 0)", "conduction_bottom_at": "near k = (0, 0.04, 0)", "valence_spin_splitting_meV": 25, "conduction_spin_splitting_meV": 5, "conduction_spin_splitting_coefficient_α_eV_Å": 0.19}, "ground_state": {"method": "r²SCAN+rVV10", "program": "dft", "energy_above_hull_meV_per_atom": 1, "magnetic_order": "none"}, "notes_on_the_results": {"notes": ["Without the coupling, neither edge is a threefold level that lies clear of the other bands, so no split-off energy is given.", "Spins at the valence edge: the band's two branches lie 25 meV apart, with their spins roughly along [1 −3 0]. The edge is a valley away from the k-points at which time reversal makes them meet, so it has no linear coefficient. Of such points the band comes nearest to the edge at Γ, 214 meV lower, near which its branches part by 2αk, with α of 0.26 eV Å across [0 0 1] and next to nothing along it.", "Spins at the conduction edge: the band's two branches lie 5.4 meV apart. The edge lies 0.014 Å⁻¹ from Γ, where time reversal makes them meet, and 1.4 meV lower than the band there. Near Γ they part by 2αk, with a linear coefficient α of 0.19 eV Å along [0 1 0], 0.15 along [1 0 0], and next to nothing at right angles to both. The spins turn the opposite way to k as k goes round the point, in Dresselhaus's pattern. Their component along any one axis makes up at most 62% of their squared length, with each direction of k weighted by its splitting squared. Rashba's pattern makes up 2% of the spins' squared length, with the same weights.", "The remaining notes are on the crystal's structure and ground state.", "Spin–orbit coupling narrows the gap in r²SCAN+rVV10 little, if at all. In our tests on such compounds of Pb, Bi or Po, that gap was typically 20 to 30% narrower than HSE06's, which may itself be too wide."]}, "run_times": {"this_property": ["r²SCAN single point, 2 runs (18 atoms): 17 s (20 k-points) and 52 s (80 k-points) on 4 vCPUs (AMD EPYC).", "r²SCAN single point with band energies (18 atoms, 20 k-points, bands at 48 k-points): 22 s on 16 vCPUs (AMD EPYC).", "r²SCAN single point with band energies (18 atoms, 20 k-points, bands at 10 k-points): 16 s on 4 vCPUs (AMD EPYC).", "r²SCAN+SOC single point with band energies (18 atoms, 20 k-points, with a search for the band edges over many further k-points): 2.5 min on 16 vCPUs (AMD EPYC).", "Together these used 52 vCPU-minutes."]}}